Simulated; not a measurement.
{"formula": "PdRhSe3", "space_group": "R-3", "property": "electric field gradients and quadrupole couplings", "method": {"name": "r²SCAN", "program": "dft", "known_error": "In our tests on 74 crystals, 83 quadrupole couplings of various elements lay typically 10% from the measured ones, and within 25% four times in five, though small ones can be far off."}, "notes": ["The gradients are for atoms at rest. Vzz is the tensor's principal value of largest size."], "caution": "Some of these results are doubtful; see the notes after them.", "values": {"sites": {"Pd": {"Vzz_1e21_V_per_m2": null}, "Rh": {"Vzz_1e21_V_per_m2": -0.09, "asymmetry": 0.0, "Vzz_axis": "along c"}, "Se": {"Vzz_1e21_V_per_m2": -15.7, "asymmetry": 0.19}}}, "structure": {"cell": {"a": 6.391, "c": 16.773}, "sites": [["Pd", "6c", 0, 0, 0.1501], ["Rh", "6c", 0, 0, 0.3476], ["Se", "18f", 0.006, 0.3054, 0.252]], "relaxed_in": "r²SCAN", "starting_structure": "a calculated one from the Alexandria database"}, "ground_state": {"method": "r²SCAN", "program": "dft", "energy_above_hull_meV_per_atom": 81, "magnetic_order": "none"}, "notes_on_the_results": {"notes": ["In 10²¹ V/m², Vzz comes out as +0.11 (asymmetry 0.00) at Pd. That isn't given as a value, since it's what is left of large parts that cancel, on which our codes have disagreed.", "At Rh, a coarser mesh of k-points changes the gradient by 14%.", "By Löwdin's projections, Rh's d orbitals hold 8.16 electrons, and dxy + dx²−y² − (dxz + dyz)/2 − dz² is −0.04, with z along the axis of Vzz. These counts move charge from anions to cations, so they compare only between sites with like neighbours, and to about 0.03 electron. A positive imbalance makes Vzz more positive, but uneven p orbitals, which aren't counted, often outweigh it.", "At Se, a coarser mesh of k-points may change the gradient by up to a quarter, or by 0.04 × 10²¹ V/m² where it is small."]}, "run_times": {"this_property": ["r²SCAN single point with electric field gradients, 2 runs (10 atoms): 14 s (10×10×10 k-mesh) and 26 s (13×13×13 k-mesh) on 16 vCPUs (AMD EPYC).", "r²SCAN single point (10 atoms, 448 k-points): 16 s on 16 vCPUs (Intel Xeon).", "Together these used 15 vCPU-minutes."]}}